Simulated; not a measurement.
{"material": "amorphous Si₀.₅Zr₀.₅O₁.₄₅N₀.₃₆ on InAs", "family": "amorphous insulators on silicon, germanium and other cubic channels", "design": {"channel": "InAs", "host": "Zr", "guest": "Si", "share": 0.5, "nitrogen": 0.2}, "what": "one periodic stack of amorphous Si₀.₅Zr₀.₅O₁.₄₅N₀.₃₆ and InAs(001), with two interfaces", "formula": "In48Zr30As40N24O96Si30", "method": "A stack is periodic, with two abrupt interfaces on InAs(001), and has no native oxide, interlayer, hydrogen or fixed charge. Both of the channel's faces end in In. The insulator has just enough extra anions to take the electrons of the faces' cut bonds. The insulator was melted and quenched between the faces by the learned potential PET-MAD, with every mass set to 25 u, under restraints that keep the channel whole, its back bonds free of anions, the anions apart and the film unpolarised. Then r²SCAN relaxed it for up to about eight steps at one k-point, with the channel's inner planes held, and lined up the two sides by the potentials at their atoms. The insulator's edges are medians over 6 cells of the glass alone, which PET-MAD quenched and r²SCAN relaxed. They are from PBE0 with 1/ε∞ of exact exchange, in one snapshot of PET-MAD's zero-point and 300 K vibrations. The channel's edges are HSE06's at r²SCAN's lattice, with the valence edge raised as spin–orbit coupling raises r²SCAN's. The code is our DFT code, but for the channel's lattice and spin–orbit shift and the glass's ε∞, which are VASP's.", "check_against_measurements": {"summary": "This method failed its check, against internal photoemission from one group on 12 channels and photoemission from seven groups on silicon. Between channels, a change in the insulator's conduction edge over the channel's valence edge was 0.68 eV off (root mean square), where 0.5 was allowed and predicting no change gives 0.70. A change of insulator was 0.69 eV off for electrons, against 0.64, and 0.87 for holes, against 0.92. Without silica, both were about twice as far off as predicting no change. Against internal photoemission, the conduction edges of insulators other than silica lay 0.5 eV too low on silicon, on average, and 0.5 eV too high on germanium. Barriers for holes were 0.7 eV too high on average, and Al₂O₃'s and HfO₂'s on silicon 0.9 to 2.3 eV too high. Nine of the alloy channels weren't compared, SiGe among them. The channel's gap, which the barrier for electrons subtracts, is unchecked, as are the density, the permittivity and the bonds.", "properties": {}}, "caveats": ["The potential feels no long-range field, and it sets where the ions near the interface end up, and so the interface's dipole. Melting eight pairs again in r²SCAN moved their mean barriers by up to 0.7 eV, and the standard errors leave that out.", "A stack has a gap if r²SCAN gives it over 0.3 eV at its one k-point. The others are averaged in, and the mean is unsound if they are the majority.", "By our own rule, a cell is partly crystallised if its cations' strongest Bragg peak is over half a perfect crystal's. Glassy ones have 0.15 to 0.4 of it, and some lie between.", "The hybrid's gaps of these glasses can miss those of real films by about 2 eV either way. Silica's is 9.9 eV against a measured 8.9 (Afanas'ev and Stesmans, 2000)."], "this_stack": {"electron_barrier_ev": 3.614, "hole_barrier_ev": 1.906, "r2scan_gap_at_one_k_point_ev": 1.277}, "mean_of_all_stacks": {"electron_barrier_ev": 3.682, "hole_barrier_ev": 1.838, "percent_with_a_gap": 80.0}, "partly_crystallised": false, "strongest_bragg_peak_of_the_cations": 0.209, "mean_atom_of_the_channel_faces": {"bonds_to_insulator_anions": 2.062, "bonds_to_insulator_cations": 0.125, "bonds_along_the_face": 0.0, "share_with_under_four_bonds": 0.062}, "largest_force_left_ev_angstrom": 0.077, "quench_ps": 13.8, "structure_from_learned_potential": {"lattice_angstrom": [[12.219, 0.0, 0.0], [0.0, 12.219, 0.0], [0.0, 0.0, 34.513]], "sites_fractional": [["In", 0.9724, 0.9908, 0.4457], ["In", 0.2674, 0.2678, 0.4372], ["In", 0.9872, 0.5072, 0.4428], ["In", 0.2295, 0.7327, 0.4472], ["In", 0.5268, 0.0327, 0.4407], ["In", 0.7413, 0.2535, 0.4335], ["In", 0.4842, 0.4777, 0.454], ["In", 0.7633, 0.802, 0.4498], ["As", 0.1125, 0.3736, 0.398], ["As", 0.3796, 0.1291, 0.3969], ["As", 0.1133, 0.867, 0.401], ["As", 0.3837, 0.6282, 0.4051], ["As", 0.6109, 0.3852, 0.3977], ["As", 0.8806, 0.128, 0.397], ["As", 0.6266, 0.8821, 0.3987], ["As", 0.8658, 0.6426, 0.4016], ["In", 0.0012, 0.2505, 0.352], ["In", 0.2445, 0.9937, 0.3561], ["In", 0.9988, 0.7462, 0.3534], ["In", 0.2529, 0.5041, 0.3578], ["In", 0.501, 0.2533, 0.3518], ["In", 0.7528, 0.001, 0.3536], ["In", 0.5001, 0.7494, 0.3559], ["In", 0.7507, 0.5057, 0.3556], ["As", 0.125, 0.125, 0.3098], ["As", 0.375, 0.375, 0.3098], ["As", 0.125, 0.625, 0.3098], ["As", 0.375, 0.875, 0.3098], ["As", 0.625, 0.125, 0.3098], ["As", 0.875, 0.375, 0.3098], ["As", 0.625, 0.625, 0.3098], ["As", 0.875, 0.875, 0.3098], ["In", 0.0, 0.0, 0.2655], ["In", 0.25, 0.25, 0.2655], ["In", 0.0, 0.5, 0.2655], ["In", 0.25, 0.75, 0.2655], ["In", 0.5, 0.0, 0.2655], ["In", 0.75, 0.25, 0.2655], ["In", 0.5, 0.5, 0.2655], ["In", 0.75, 0.75, 0.2655], ["As", 0.125, 0.375, 0.2213], ["As", 0.375, 0.125, 0.2213], ["As", 0.125, 0.875, 0.2213], ["As", 0.375, 0.625, 0.2213], ["As", 0.625, 0.375, 0.2213], ["As", 0.875, 0.125, 0.2213], ["As", 0.625, 0.875, 0.2213], ["As", 0.875, 0.625, 0.2213], ["In", 0.0, 0.25, 0.177], ["In", 0.25, 0.0, 0.177], ["In", 0.0, 0.75, 0.177], ["In", 0.25, 0.5, 0.177], ["In", 0.5, 0.25, 0.177], ["In", 0.75, 0.0, 0.177], ["In", 0.5, 0.75, 0.177], ["In", 0.75, 0.5, 0.177], ["As", 0.125, 0.125, 0.1328], ["As", 0.375, 0.375, 0.1328], ["As", 0.125, 0.625, 0.1328], ["As", 0.375, 0.875, 0.1328], ["As", 0.625, 0.125, 0.1328], ["As", 0.875, 0.375, 0.1328], ["As", 0.625, 0.625, 0.1328], ["As", 0.875, 0.875, 0.1328], ["In", 0.9917, 0.0094, 0.0904], ["In", 0.2406, 0.2622, 0.0915], ["In", 0.9962, 0.5009, 0.0907], ["In", 0.2469, 0.7561, 0.0896], ["In", 0.5043, 0.9952, 0.0876], ["In", 0.7514, 0.2559, 0.0877], ["In", 0.5001, 0.5065, 0.0873], ["In", 0.7421, 0.7551, 0.0877], ["As", 0.1156, 0.3772, 0.0428], ["As", 0.3735, 0.1419, 0.0537], ["As", 0.1296, 0.8979, 0.0492], ["As", 0.3751, 0.6385, 0.0423], ["As", 0.6423, 0.4005, 0.0407], ["As", 0.8782, 0.1325, 0.0418], ["As", 0.6217, 0.8712, 0.0393], ["As", 0.8784, 0.6292, 0.0486], ["In", 0.0324, 0.2245, 0.9971], ["In", 0.254, 0.0252, 0.0061], ["In", 0.9995, 0.7703, 0.011], ["In", 0.2062, 0.5442, 0.0102], ["In", 0.5349, 0.2333, 0.0179], ["In", 0.7408, 0.0202, 0.9982], ["In", 0.437, 0.8055, 0.9964], ["In", 0.774, 0.5265, 0.9935], ["N", 0.5101, 0.7678, 0.7889], ["O", 0.8799, 0.6733, 0.5692], ["O", 0.7783, 0.5043, 0.6192], ["O", 0.6462, 0.6413, 0.5594], ["O", 0.1905, 0.2437, 0.6593], ["Zr", 0.697, 0.1666, 0.7442], ["O", 0.7426, 0.8595, 0.919], ["N", 0.3991, 0.9621, 0.9798], ["Si", 0.2407, 0.4954, 0.8168], ["O", 0.2904, 0.9748, 0.5377], ["O", 0.4179, 0.1504, 0.5536], ["O", 0.8776, 0.1352, 0.53], ["O", 0.6717, 0.8651, 0.6964], ["N", 0.9805, 0.9513, 0.6379], ["O", 0.7193, 0.6157, 0.7993], ["O", 0.949, 0.4972, 0.8358], ["Si", 0.022, 0.5921, 0.8157], ["O", 0.8288, 0.3891, 0.4616], ["Zr", 0.2734, 0.8525, 0.89], ["O", 0.8892, 0.4634, 0.7411], ["O", 0.7701, 0.8261, 0.7736], ["O", 0.108, 0.1251, 0.8841], ["Si", 0.6846, 0.4872, 0.7949], ["O", 0.7396, 0.3933, 0.5461], ["Zr", 0.2187, 0.9177, 0.6304], ["Zr", 0.4779, 0.3839, 0.7695], ["O", 0.2949, 0.5449, 0.5168], ["O", 0.6692, 0.1659, 0.6865], ["O", 0.1012, 0.9867, 0.4818], ["Si", 0.2851, 0.2474, 0.825], ["O", 0.1986, 0.6128, 0.6566], ["N", 0.7739, 0.699, 0.5], ["Zr", 0.1449, 0.8996, 0.5256], ["Si", 0.2081, 0.6931, 0.948], ["O", 0.754, 0.6396, 0.7089], ["O", 0.8603, 0.8497, 0.9848], ["O", 0.3612, 0.7796, 0.8518], ["Si", 0.1325, 0.5861, 0.615], ["O", 0.2459, 0.5576, 0.858], ["Zr", 0.0034, 0.8084, 0.8812], ["O", 0.0383, 0.6838, 0.6288], ["Si", 0.4803, 0.8162, 0.8342], ["O", 0.8032, 0.067, 0.9415], ["Si", 0.2175, 0.4894, 0.4836], ["O", 0.0053, 0.0474, 0.8201], ["Zr", 0.3065, 0.898, 0.7153], ["O", 0.9903, 0.9445, 0.9147], ["O", 0.2516, 0.3212, 0.9242], ["Zr", 0.7378, 0.0704, 0.5149], ["N", 0.1445, 0.8418, 0.5872], ["Si", 0.4881, 0.0523, 0.9597], ["Si", 0.1058, 0.7023, 0.6722], ["N", 0.0052, 0.1741, 0.5999], ["O", 0.6608, 0.4673, 0.749], ["N", 0.3426, 0.2535, 0.7799], ["O", 0.4125, 0.1483, 0.9376], ["O", 0.1472, 0.7527, 0.9108], ["N", 0.8119, 0.0771, 0.6398], ["Zr", 0.9842, 0.1636, 0.7712], ["O", 0.8271, 0.7901, 0.6222], ["O", 0.3879, 0.7073, 0.5604], ["Zr", 0.2013, 0.4562, 0.901], ["O", 0.1334, 0.3959, 0.5009], ["O", 0.606, 0.1162, 0.8526], ["Zr", 0.1292, 0.3017, 0.6101], ["O", 0.4767, 0.351, 0.4924], ["Si", 0.9044, 0.3578, 0.7118], ["N", 0.5925, 0.1072, 0.9853], ["O", 0.2312, 0.3677, 0.837], ["O", 0.8173, 0.1178, 0.7857], ["O", 0.5535, 0.7606, 0.502], ["Zr", 0.5264, 0.8104, 0.6648], ["O", 0.3596, 0.8522, 0.6559], ["O", 0.3562, 0.2131, 0.8631], ["O", 0.1437, 0.9215, 0.8558], ["O", 0.6305, 0.8903, 0.6253], ["O", 0.7708, 0.3997, 0.8134], ["Zr", 0.981, 0.8273, 0.5897], ["N", 0.62, 0.0258, 0.771], ["O", 0.4616, 0.5058, 0.7293], ["Si", 0.3676, 0.0392, 0.5699], ["O", 0.7719, 0.6248, 0.8755], ["O", 0.5617, 0.4564, 0.8118], ["N", 0.1274, 0.5272, 0.791], ["O", 0.3494, 0.514, 0.7908], ["O", 0.0109, 0.988, 0.556], ["Si", 0.9283, 0.3805, 0.9176], ["O", 0.6875, 0.9682, 0.5566], ["Si", 0.9913, 0.121, 0.5534], ["Si", 0.6005, 0.014, 0.8197], ["O", 0.0268, 0.6483, 0.7054], ["Zr", 0.4094, 0.3042, 0.5406], ["Zr", 0.043, 0.5135, 0.7384], ["O", 0.6607, 0.1247, 0.4646], ["O", 0.1402, 0.5812, 0.4627], ["O", 0.5745, 0.76, 0.8614], ["N", 0.7358, 0.6617, 0.9563], ["Si", 0.6613, 0.303, 0.569], ["Zr", 0.7093, 0.0029, 0.8948], ["O", 0.2895, 0.0508, 0.6077], ["Zr", 0.2427, 0.1617, 0.9233], ["N", 0.1519, 0.126, 0.9702], ["N", 0.2503, 0.7655, 0.5079], ["O", 0.6085, 0.6709, 0.6466], ["O", 0.0461, 0.439, 0.9093], ["Si", 0.8914, 0.3782, 0.8315], ["O", 0.8941, 0.8415, 0.701], ["N", 0.1471, 0.8282, 0.6848], ["Zr", 0.9441, 0.0959, 0.9116], ["O", 0.9916, 0.783, 0.5241], ["Zr", 0.7343, 0.6531, 0.6065], ["O", 0.884, 0.8283, 0.8426], ["N", 0.4765, 0.9584, 0.835], ["N", 0.2006, 0.1352, 0.8145], ["Zr", 0.4523, 0.0831, 0.8759], ["N", 0.129, 0.683, 0.9871], ["Si", 0.2784, 0.6608, 0.5417], ["O", 0.1882, 0.6197, 0.5746], ["Si", 0.7395, 0.3963, 0.6428], ["Si", 0.1752, 0.2815, 0.5233], ["Si", 0.2534, 0.1436, 0.7664], ["O", 0.2995, 0.7553, 0.7432], ["O", 0.8396, 0.3652, 0.6718], ["O", 0.6016, 0.0938, 0.6156], ["N", 0.4703, 0.945, 0.5746], ["Si", 0.8121, 0.6035, 0.9189], ["O", 0.5482, 0.0039, 0.9189], ["O", 0.3, 0.0254, 0.7523], ["O", 0.2466, 0.563, 0.9428], ["N", 0.1416, 0.1777, 0.7382], ["O", 0.8702, 0.2432, 0.7327], ["O", 0.5847, 0.2639, 0.7605], ["O", 0.3081, 0.0086, 0.8965], ["O", 0.8827, 0.3311, 0.8763], ["O", 0.8254, 0.9479, 0.4749], ["O", 0.272, 0.2346, 0.4959], ["O", 0.6318, 0.4321, 0.6668], ["O", 0.951, 0.2662, 0.9429], ["Zr", 0.5993, 0.8698, 0.7499], ["Si", 0.8052, 0.7816, 0.9497], ["Si", 0.1212, 0.0528, 0.8434], ["O", 0.6212, 0.5529, 0.4895], ["Si", 0.6975, 0.1589, 0.6399], ["N", 0.7129, 0.2826, 0.6157], ["O", 0.037, 0.3757, 0.706], ["Si", 0.9497, 0.0905, 0.6347], ["O", 0.8458, 0.0676, 0.8676], ["O", 0.3202, 0.7688, 0.9446], ["Zr", 0.4151, 0.6555, 0.7587], ["N", 0.845, 0.4779, 0.9374], ["O", 0.0905, 0.4618, 0.6153], ["O", 0.1909, 0.0295, 0.6827], ["O", 0.5372, 0.3498, 0.5726], ["O", 0.0109, 0.1282, 0.6778], ["O", 0.969, 0.9984, 0.7498], ["N", 0.7015, 0.9306, 0.8378], ["Zr", 0.6118, 0.5563, 0.7018], ["Zr", 0.8479, 0.9697, 0.8086], ["O", 0.0752, 0.1959, 0.5273], ["O", 0.9656, 0.2943, 0.8064], ["O", 0.5191, 0.7027, 0.7136], ["O", 0.303, 0.4346, 0.4532], ["O", 0.6649, 0.1937, 0.5429], ["Si", 0.1424, 0.1572, 0.6898], ["Si", 0.6403, 0.671, 0.5138], ["Zr", 0.7227, 0.742, 0.8378], ["Zr", 0.7759, 0.4836, 0.5023], ["Zr", 0.423, 0.8476, 0.5249], ["Si", 0.9003, 0.685, 0.5229], ["O", 0.0505, 0.6825, 0.8469], ["O", 0.9314, 0.562, 0.5044], ["O", 0.456, 0.9503, 0.4835], ["O", 0.9571, 0.6425, 0.7776], ["Si", 0.5957, 0.9791, 0.5907], ["O", 0.4712, 0.9087, 0.7135], ["Zr", 0.8537, 0.7194, 0.7392], ["N", 0.2364, 0.3127, 0.5663], ["Zr", 0.7904, 0.909, 0.6568], ["Zr", 0.0264, 0.9464, 0.6979], ["O", 0.9071, 0.7164, 0.9226]]}, "structure_after_r2scan": {"lattice_angstrom": [[12.219, 0.0, 0.0], [0.0, 12.219, 0.0], [0.0, 0.0, 34.513]], "sites_fractional": [["In", 0.969, 0.9819, 0.445], ["In", 0.2559, 0.2527, 0.4357], ["In", 0.9822, 0.4971, 0.4424], ["In", 0.226, 0.7245, 0.4445], ["In", 0.5162, 0.0156, 0.4411], ["In", 0.7293, 0.241, 0.4347], ["In", 0.4771, 0.4647, 0.4541], ["In", 0.763, 0.7863, 0.4478], ["As", 0.1054, 0.3655, 0.397], ["As", 0.3771, 0.1214, 0.3963], ["As", 0.1112, 0.864, 0.4004], ["As", 0.3809, 0.6191, 0.4044], ["As", 0.6065, 0.3784, 0.3978], ["As", 0.874, 0.1225, 0.398], ["As", 0.6241, 0.8727, 0.3984], ["As", 0.8667, 0.6355, 0.4005], ["In", 0.9929, 0.2431, 0.3517], ["In", 0.242, 0.9904, 0.3559], ["In", 0.9964, 0.7442, 0.353], ["In", 0.2481, 0.4986, 0.358], ["In", 0.4966, 0.2484, 0.352], ["In", 0.7478, 0.9961, 0.3542], ["In", 0.4953, 0.7445, 0.3561], ["In", 0.7467, 0.5005, 0.3561], ["As", 0.125, 0.125, 0.3098], ["As", 0.375, 0.375, 0.3098], ["As", 0.125, 0.625, 0.3098], ["As", 0.375, 0.875, 0.3098], ["As", 0.625, 0.125, 0.3098], ["As", 0.875, 0.375, 0.3098], ["As", 0.625, 0.625, 0.3098], ["As", 0.875, 0.875, 0.3098], ["In", 0.0, 0.0, 0.2655], ["In", 0.25, 0.25, 0.2655], ["In", 0.0, 0.5, 0.2655], ["In", 0.25, 0.75, 0.2655], ["In", 0.5, 0.0, 0.2655], ["In", 0.75, 0.25, 0.2655], ["In", 0.5, 0.5, 0.2655], ["In", 0.75, 0.75, 0.2655], ["As", 0.125, 0.375, 0.2213], ["As", 0.375, 0.125, 0.2213], ["As", 0.125, 0.875, 0.2213], ["As", 0.375, 0.625, 0.2213], ["As", 0.625, 0.375, 0.2213], ["As", 0.875, 0.125, 0.2213], ["As", 0.625, 0.875, 0.2213], ["As", 0.875, 0.625, 0.2213], ["In", 0.0, 0.25, 0.177], ["In", 0.25, 0.0, 0.177], ["In", 0.0, 0.75, 0.177], ["In", 0.25, 0.5, 0.177], ["In", 0.5, 0.25, 0.177], ["In", 0.75, 0.0, 0.177], ["In", 0.5, 0.75, 0.177], ["In", 0.75, 0.5, 0.177], ["As", 0.125, 0.125, 0.1328], ["As", 0.375, 0.375, 0.1328], ["As", 0.125, 0.625, 0.1328], ["As", 0.375, 0.875, 0.1328], ["As", 0.625, 0.125, 0.1328], ["As", 0.875, 0.375, 0.1328], ["As", 0.625, 0.625, 0.1328], ["As", 0.875, 0.875, 0.1328], ["In", 0.9925, 0.0086, 0.0893], ["In", 0.2409, 0.2608, 0.0905], ["In", 0.9966, 0.4994, 0.0892], ["In", 0.2481, 0.7543, 0.0884], ["In", 0.5038, 0.9946, 0.0864], ["In", 0.7525, 0.2545, 0.0867], ["In", 0.5017, 0.5047, 0.0868], ["In", 0.7438, 0.753, 0.0863], ["As", 0.1147, 0.3729, 0.0408], ["As", 0.3677, 0.1364, 0.0513], ["As", 0.126, 0.892, 0.0475], ["As", 0.3759, 0.6344, 0.041], ["As", 0.6416, 0.397, 0.0394], ["As", 0.8777, 0.1304, 0.0401], ["As", 0.6204, 0.868, 0.0379], ["As", 0.8763, 0.6236, 0.0459], ["In", 0.0318, 0.2199, 0.9938], ["In", 0.2502, 0.0158, 0.0032], ["In", 0.9977, 0.7646, 0.0076], ["In", 0.2054, 0.541, 0.0086], ["In", 0.527, 0.2336, 0.016], ["In", 0.7361, 0.0188, 0.997], ["In", 0.436, 0.7959, 0.993], ["In", 0.7724, 0.5181, 0.9896], ["N", 0.5108, 0.7512, 0.7869], ["O", 0.8722, 0.6462, 0.5676], ["O", 0.7626, 0.4803, 0.615], ["O", 0.6394, 0.6253, 0.5572], ["O", 0.1714, 0.216, 0.657], ["Zr", 0.6837, 0.1511, 0.7423], ["O", 0.7459, 0.8451, 0.9133], ["N", 0.3997, 0.9544, 0.9793], ["Si", 0.244, 0.4785, 0.8174], ["O", 0.2844, 0.9558, 0.5375], ["O", 0.415, 0.1287, 0.5494], ["O", 0.8802, 0.118, 0.5274], ["O", 0.6624, 0.844, 0.6942], ["N", 0.9717, 0.9232, 0.6389], ["O", 0.7308, 0.6002, 0.7906], ["O", 0.9455, 0.4888, 0.8301], ["Si", 0.0275, 0.5806, 0.8123], ["O", 0.8187, 0.378, 0.4607], ["Zr", 0.2703, 0.8384, 0.8848], ["O", 0.8793, 0.4739, 0.7337], ["O", 0.7618, 0.8035, 0.7711], ["O", 0.1034, 0.1091, 0.881], ["Si", 0.684, 0.4724, 0.7892], ["O", 0.737, 0.3704, 0.5441], ["Zr", 0.2148, 0.9002, 0.6288], ["Zr", 0.4729, 0.3716, 0.7682], ["O", 0.2992, 0.5358, 0.5099], ["O", 0.6549, 0.1499, 0.6848], ["O", 0.0938, 0.9795, 0.4826], ["Si", 0.2886, 0.2314, 0.8234], ["O", 0.2226, 0.5998, 0.6409], ["N", 0.7692, 0.6851, 0.4986], ["Zr", 0.1372, 0.8873, 0.5254], ["Si", 0.2078, 0.6853, 0.9452], ["O", 0.7348, 0.6195, 0.702], ["O", 0.8562, 0.8338, 0.9811], ["O", 0.36, 0.7608, 0.848], ["Si", 0.1343, 0.5601, 0.6072], ["O", 0.2484, 0.5426, 0.8582], ["Zr", 0.0012, 0.7939, 0.8782], ["O", 0.0405, 0.6508, 0.6267], ["Si", 0.4807, 0.7995, 0.8324], ["O", 0.8023, 0.0512, 0.9406], ["Si", 0.216, 0.4765, 0.4797], ["O", 0.0064, 0.0422, 0.8129], ["Zr", 0.303, 0.8825, 0.7141], ["O", 0.9956, 0.923, 0.9155], ["O", 0.249, 0.3053, 0.9231], ["Zr", 0.7386, 0.0502, 0.5134], ["N", 0.1403, 0.8189, 0.5865], ["Si", 0.4886, 0.0453, 0.959], ["Si", 0.1297, 0.6699, 0.6659], ["N", 0.9897, 0.1496, 0.6036], ["O", 0.6536, 0.4485, 0.744], ["N", 0.3376, 0.2416, 0.7772], ["O", 0.4085, 0.1348, 0.9356], ["O", 0.1459, 0.7386, 0.9073], ["N", 0.8004, 0.0469, 0.6422], ["Zr", 0.9693, 0.1582, 0.764], ["O", 0.8238, 0.7593, 0.6222], ["O", 0.3759, 0.6907, 0.5571], ["Zr", 0.2018, 0.4431, 0.9009], ["O", 0.1344, 0.3855, 0.4998], ["O", 0.608, 0.0992, 0.8503], ["Zr", 0.1247, 0.273, 0.6053], ["O", 0.4689, 0.3349, 0.4913], ["Si", 0.8824, 0.3533, 0.7119], ["N", 0.5889, 0.1071, 0.9848], ["O", 0.2351, 0.3512, 0.837], ["O", 0.8116, 0.1003, 0.7827], ["O", 0.5494, 0.7485, 0.5], ["Zr", 0.5176, 0.7902, 0.6622], ["O", 0.3558, 0.836, 0.653], ["O", 0.3634, 0.1993, 0.8609], ["O", 0.1367, 0.9089, 0.8517], ["O", 0.6279, 0.8622, 0.6219], ["O", 0.7705, 0.3861, 0.808], ["Zr", 0.979, 0.7952, 0.5905], ["N", 0.6108, 0.0088, 0.7689], ["O", 0.4505, 0.4888, 0.7269], ["Si", 0.3657, 0.0201, 0.5683], ["O", 0.7709, 0.6118, 0.8702], ["O", 0.5634, 0.4513, 0.8084], ["N", 0.1327, 0.5092, 0.7911], ["O", 0.3526, 0.4986, 0.7915], ["O", 0.0132, 0.9757, 0.557], ["Si", 0.9268, 0.3676, 0.9136], ["O", 0.6879, 0.947, 0.5545], ["Si", 0.9843, 0.106, 0.5563], ["Si", 0.6012, 0.9959, 0.8179], ["O", 0.0884, 0.5885, 0.6995], ["Zr", 0.4117, 0.2852, 0.5408], ["Zr", 0.0485, 0.486, 0.7391], ["O", 0.6535, 0.1054, 0.4643], ["O", 0.1383, 0.5683, 0.459], ["O", 0.5768, 0.7441, 0.8588], ["N", 0.732, 0.6488, 0.9512], ["Si", 0.6617, 0.2794, 0.5679], ["Zr", 0.7154, 0.9922, 0.8914], ["O", 0.2891, 0.0341, 0.6065], ["Zr", 0.2397, 0.1464, 0.92], ["N", 0.1434, 0.112, 0.966], ["N", 0.2397, 0.7528, 0.5048], ["O", 0.5904, 0.6458, 0.643], ["O", 0.0452, 0.4265, 0.9064], ["Si", 0.8906, 0.3684, 0.8271], ["O", 0.8911, 0.7963, 0.7016], ["N", 0.1487, 0.7992, 0.681], ["Zr", 0.9499, 0.0753, 0.9134], ["O", 0.9827, 0.769, 0.5256], ["Zr", 0.7236, 0.6313, 0.6054], ["O", 0.887, 0.8139, 0.8378], ["N", 0.4792, 0.9406, 0.8351], ["N", 0.2084, 0.1175, 0.814], ["Zr", 0.4554, 0.0678, 0.8754], ["N", 0.1313, 0.681, 0.9851], ["Si", 0.2687, 0.6452, 0.5365], ["O", 0.17, 0.5947, 0.564], ["Si", 0.7308, 0.3733, 0.6404], ["Si", 0.1757, 0.2729, 0.5232], ["Si", 0.2504, 0.1281, 0.7652], ["O", 0.2956, 0.7431, 0.744], ["O", 0.8352, 0.354, 0.6689], ["O", 0.5965, 0.0685, 0.6137], ["N", 0.4689, 0.9259, 0.5707], ["Si", 0.8081, 0.5895, 0.914], ["O", 0.5549, 0.9976, 0.9193], ["O", 0.2994, 0.0107, 0.7502], ["O", 0.245, 0.5533, 0.9423], ["N", 0.1355, 0.1538, 0.7376], ["O", 0.8373, 0.2436, 0.7335], ["O", 0.5759, 0.248, 0.7613], ["O", 0.3076, 0.9927, 0.8935], ["O", 0.8825, 0.3227, 0.8716], ["O", 0.8235, 0.9322, 0.4731], ["O", 0.253, 0.2093, 0.4931], ["O", 0.6212, 0.4058, 0.6639], ["O", 0.9494, 0.2537, 0.939], ["Zr", 0.593, 0.8547, 0.7479], ["Si", 0.8033, 0.7677, 0.9454], ["Si", 0.117, 0.0409, 0.8393], ["O", 0.6162, 0.5388, 0.4881], ["Si", 0.6898, 0.1337, 0.6392], ["N", 0.7122, 0.256, 0.6143], ["O", 0.0161, 0.3385, 0.7144], ["Si", 0.9378, 0.0632, 0.6376], ["O", 0.8584, 0.0504, 0.8679], ["O", 0.3196, 0.7606, 0.9401], ["Zr", 0.4101, 0.6406, 0.7578], ["N", 0.8421, 0.4647, 0.9333], ["O", 0.0936, 0.4352, 0.6111], ["O", 0.1825, 0.0036, 0.6818], ["O", 0.5386, 0.3286, 0.5724], ["O", 0.9978, 0.098, 0.681], ["O", 0.9503, 0.9725, 0.747], ["N", 0.7068, 0.9168, 0.8341], ["Zr", 0.5948, 0.5354, 0.6961], ["Zr", 0.8566, 0.951, 0.8014], ["O", 0.0708, 0.2027, 0.5396], ["O", 0.9639, 0.2854, 0.8007], ["O", 0.5071, 0.6847, 0.711], ["O", 0.2992, 0.4178, 0.4493], ["O", 0.6633, 0.1713, 0.5413], ["Si", 0.1309, 0.1295, 0.6894], ["Si", 0.6353, 0.6578, 0.512], ["Zr", 0.722, 0.7333, 0.8334], ["Zr", 0.7704, 0.4697, 0.5026], ["Zr", 0.4137, 0.829, 0.522], ["Si", 0.894, 0.6687, 0.5221], ["O", 0.0543, 0.6712, 0.8434], ["O", 0.9284, 0.5484, 0.5019], ["O", 0.4259, 0.9199, 0.4755], ["O", 0.9718, 0.6274, 0.7715], ["Si", 0.5942, 0.9547, 0.5884], ["O", 0.4657, 0.8923, 0.7105], ["Zr", 0.8296, 0.6727, 0.7414], ["N", 0.2456, 0.3019, 0.5645], ["Zr", 0.7851, 0.8768, 0.6573], ["Zr", 0.0167, 0.9045, 0.6977], ["O", 0.9049, 0.7003, 0.9186]]}, "definitions": "The barrier for holes is the channel's valence edge less the insulator's, and that for electrons is the insulator's conduction edge less the channel's. By our own rule, the glass's valence edge passes over one filled level for every 20 anions, which in oxides usually puts it 0.2 to 0.7 eV under the highest, and with nitrogen can put it further. Its conduction edge passes over up to as many empty levels that are spread over fewer than ten atoms.", "run_times": ["r²SCAN and HSE06 on the channel's crystal in our DFT code (8 atoms): 52 s on 16 vCPUs (AMD EPYC).", "melt, quench and vibrations of the glass with PET-MAD, 6 runs (107 atoms): 1,983 to 2,077 s each on 4 vCPUs (AMD EPYC).", "r²SCAN relaxation of the glass in our DFT code, 6 runs (107 atoms): 164 to 730 s each on 16 vCPUs (AMD EPYC, Intel Xeon).", "levels of the glass in our DFT code, once with HSE06 and twice with dielectric-dependent PBE0, 6 runs (107 atoms): 337 to 569 s each on 16 vCPUs (Intel Xeon).", "melt and quench of the insulator on the channel with PET-MAD, 10 runs (268 atoms): 1,039 to 1,784 s each on 16 vCPUs (AMD EPYC).", "r²SCAN relaxation of the stack in our DFT code, 10 runs (268 atoms): 367 to 1,084 s each on 16 vCPUs (AMD EPYC, Intel Xeon)."]}